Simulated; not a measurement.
{"formula": "AgAlO2", "space_group": "P6_3/mmc", "property": "Seebeck coefficient against doping and temperature", "of": {"carriers": "electrons"}, "method": {"name": "Boltzmann equation at a constant relaxation time, on HSE06's bands with spin–orbit coupling, as our own script fitted them to its levels and r²SCAN's", "program": "The DFT code and BoltzTraP2 26.3.1", "known_error": "In our only tests with gaps over 1 eV in r²SCAN, on three oxides and TiCoSb, whose gaps reach 2.2 eV, it fell short of all 14 measured coefficients, typically by a third. Our checks add no k-points between the lines that a note describes, so a value can occasionally be off by several times what they show, above all where many bands cross near an edge, as in a supercell."}, "notes": ["Each mass is that of one parabolic band with as many electrons and the same conductivity or Seebeck coefficient.", "The values without an axis are for grains of all orientations side by side.", "While one sign of carrier conducts, the coefficient depends on how the relaxation time changes with energy, and not on its length. The second set of values has scattering in proportion to the density of states, which in doped crystals missed measurements by more, nearly always falling short, and sometimes had the wrong sign.", "The highest power factor is sought among the dopings of 10¹⁷ to 10²¹ per cm³ that give the coefficient the carriers' own sign, and leave the Fermi level within 0.5 eV of the gap.", "Doping only moves the Fermi level in the static crystal's bands, which is crude at 10²¹ per cm³. Phonon drag and polarons are left out, and whether the crystal can be so doped or so heated isn't calculated.", "The remaining notes are on the crystal's structure and ground state.", "r²SCAN puts Cu's and Ag's filled d levels too high, so such a compound's gap is typically 0.8 to 1.5 eV too narrow, and can close."], "values": {"net_doping_per_cm3": [1e+18, 1e+19, 1e+20, 1e+21], "seebeck_coefficient_microvolt_per_K": {"300 K": [-437, -244, -89, -24], "600 K": [-532, -336, -157, -50], "900 K": [-590, -393, -205, -74]}, "seebeck_coefficient_with_scattering_by_density_of_states_microvolt_per_K": {"300 K": [-389, -198, -55, -5], "600 K": [-477, -282, -108, -14], "900 K": [-530, -333, -149, -25]}, "seebeck_coefficient_by_axis_microvolt_per_K": {"a": {"300 K": [-434, -241, -86, -22], "600 K": [-526, -330, -150, -43], "900 K": [-581, -384, -196, -64]}, "c": {"300 K": [-438, -245, -91, -25], "600 K": [-535, -338, -160, -52], "900 K": [-594, -397, -210, -78]}}, "conductivity_over_relaxation_time_1e18_per_ohm_m_s": {"300 K": [0.053, 0.53, 5.0, 38], "600 K": [0.05, 0.5, 4.8, 38], "900 K": [0.048, 0.47, 4.6, 37]}, "conductivity_over_relaxation_time_by_axis_1e18_per_ohm_m_s": {"a": {"300 K": [0.027, 0.26, 2.4, 16], "600 K": [0.024, 0.24, 2.3, 16], "900 K": [0.022, 0.22, 2.1, 15]}, "c": {"300 K": [0.11, 1.1, 10, 82], "600 K": [0.1, 1.0, 9.9, 83], "900 K": [0.098, 0.98, 9.6, 82]}}, "fermi_level_above_the_conduction_band_bottom_eV": {"300 K": [-0.07, 0.0, 0.11, 0.45], "600 K": [-0.19, -0.07, 0.09, 0.44], "900 K": [-0.33, -0.15, 0.05, 0.43]}, "conductivity_mass_in_electron_masses": {"300 K": [0.53, 0.53, 0.57, 0.74], "600 K": [0.56, 0.56, 0.59, 0.74], "900 K": [0.59, 0.59, 0.61, 0.75]}, "seebeck_mass_in_electron_masses": {"300 K": [0.64, 0.65, 0.68, 0.8], "600 K": [0.67, 0.68, 0.7, 0.84], "900 K": [0.7, 0.71, 0.72, 0.85]}, "highest_power_factor_over_relaxation_time_1e10_W_per_m_K2_s": {"300 K": 4.1, "600 K": 12, "900 K": 22}, "doping_at_that_power_factor_per_cm3": {"300 K": 5e+19, "600 K": 2e+20, "900 K": 3e+20}, "seebeck_coefficient_at_that_power_factor_microvolt_per_K": {"300 K": -131, "600 K": -125, "900 K": -130}, "gap_of_these_bands_eV": 2.83}, "structure": {"cell": {"a": 2.88, "c": 12.26}, "sites": [["Ag", "2c", "1/3", "2/3", 0.25], ["Al", "2a", 0, 0, 0], ["O", "4f", "1/3", "2/3", 0.0779]], "relaxed_in": "r²SCAN", "starting_structure": "a measured one from the Crystallography Open Database"}, "ground_state": {"method": "r²SCAN", "program": "dft", "energy_above_hull_meV_per_atom": 0, "magnetic_order": "none"}, "notes_on_the_results": {"notes": ["The bands are r²SCAN's, corrected by a fit to HSE06's own levels at 47 k-points. Near the edges the fit misses a point that is left out of it by about 1 meV, on average.", "The bands have a gap of 2.83 eV, against a gap of 1.89 eV in r²SCAN with spin–orbit coupling.", "The sums count the calculated bands' states within 1.2 eV of the band edges, with BoltzTraP2's limit on the Fermi function's argument (fd._FD_XMAX) set to 60. For the second set, our script finds the mean squared velocity at each energy in bins of 0.005 meV, on up to eight randomly shifted k-meshes.", "BoltzTraP2 interpolated the bands from 787 k-points that symmetry leaves distinct, and misses further points near the edges by about 1 meV. The crystal's lattice planes lie up to 12.3 Å apart, so each k-point near a band edge was put on a line of 12 across the zone, at right angles to those planes. As a check, the sums were repeated with lines of half as many, and with a Fourier series that is smoother from one line to the next, each time with other random shifts. That changes the given tables of Seebeck coefficients and conductivities by 4% or less, with a coefficient's size taken as at least 86 μV/K and at most 500."]}, "run_times": {"this_property": ["r²SCAN+SOC single point with band energies, 6 runs (8 atoms, 128 k-points): from 6 s (bands at 42 k-points) to 12 s (bands at 162 k-points) on 16 vCPUs (AMD EPYC), summing to 54 s.", "r²SCAN+SOC single point with band energies, 2 runs (8 atoms, 128 k-points): 8 s (bands at 4 k-points) and 10 s (bands at 16 k-points) on 4 vCPUs (AMD EPYC).", "Gaussian-process model of a hybrid's correction to the bands, 3 runs: 1 to 2 s each on 4 vCPUs (AMD EPYC), summing to 5 s.", "HSE06+SOC single point with band energies, 2 runs (8 atoms, 98 k-points, light settings): 43 s (bands at 18 k-points) and 44 s (bands at 13 k-points) on 16 vCPUs (AMD EPYC).", "BoltzTraP2, band interpolation and Boltzmann transport, 3 runs (8 atoms, 4 bands): from 16 s (706 irreducible k-points) to 19 s (787 irreducible k-points) on 4 vCPUs (AMD EPYC), summing to 52 s.", "Together these used 43 vCPU-minutes."]}}